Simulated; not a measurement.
{"formula": "K2NaNpF6", "space_group": "P2_1/c", "property": "relaxed structure and formation energy", "method": {"name": "r²SCAN+U (U = 1 eV on Np)", "program": "dft", "known_error": "On 18 oxides and halides of Np and Pu in our tests, each left out of the fit of its elements' energies, it missed measured formation enthalpies by 0.04 eV per atom on average, but, partly against estimated enthalpies, it put some halides 0.05 to 0.27 too low."}, "notes": ["A learned potential took the relaxation's first steps, and DFT finished it. No distortion of lower symmetry was looked for, except any that an order of spins or orbitals brings, so the crystal may be unstable against one.", "The values with spin–orbit coupling rest on a further run, with no atom moved and the spins started along c. All the others leave it out.", "The hull is built from a list of measured and predicted phases of these elements, in the same method. Most of those were relaxed by a learned potential and then loosely by DFT, which in a few left the potential's cell as it was.", "The energies of the metals with a U, and of O₂, F₂ and Cl₂, each have a shift that is fitted to measured formation enthalpies.", "In our tests on halides, partly against estimated enthalpies, the method favoured trivalent Np too much, by up to 0.25 eV per atom, which bears on the energy above the hull.", "A label such as F1 counts that element's sites, in the structure's order.", "The formation energy is relative to bcc K, bcc Na, Np's fitted energy and F₂'s fitted energy.", "Our list of phases has no other structure of this formula, so none was compared.", "The moments on neptunium are the spins alone, without the orbital moment, which opposes the spin and is usually as large or larger. The real moments on neptunium, and their order, may be quite different, or they may vanish.", "Neptunium has no stable isotope, so this crystal is radioactive.", "The formation energy isn't corrected for spin–orbit coupling.", "In our tests on NpO₂ and PuO₂, the gap in r²SCAN+U was 0.9 to 1.4 eV too narrow (against the measured gaps in McCleskey et al., J. Appl. Phys. 113, 013515, 2013).", "With spin–orbit coupling a gap in r²SCAN+U is usually too narrow, so it needn't be nearer the real one than the gap without.", "r²SCAN+U can choose the wrong magnetic order, or give one to a crystal that really has none."], "caution": "Some of these results are doubtful; see the notes after them.", "structure": {"cell": {"a": 6.149, "b": 6.448, "c": 10.701, "beta": 124.69}, "sites": [["K", "4e", 0.2389, 0.0536, 0.7554], ["Na", "2a", 0, 0, 0], ["Np", "2d", 0.5, 0, 0.5], ["F", "4e", 0.1453, 0.2053, 0.4416], ["F", "4e", 0.2538, 0.7028, 0.4513], ["F", "4e", 0.3507, 0.0467, 0.2493]], "relaxed_in": "r²SCAN+U (U = 1 eV on Np)", "before_relaxation": {"source": "a calculated one from the Alexandria database", "space_group": "P2_1/c", "cell": {"a": 6.263, "b": 6.432, "c": 10.845, "beta": 124.55}, "sites": [["K", "4e", 0.2336, 0.0495, 0.7479], ["Na", "2a", 0, 0, 0], ["Np", "2d", 0.5, 0, 0.5], ["F", "4e", 0.1578, 0.2004, 0.4522], ["F", "4e", 0.2477, 0.71, 0.4457], ["F", "4e", 0.3505, 0.038, 0.2531]]}}, "values": {"formation_energy_eV_per_atom": -3.394, "energy_above_hull_meV_per_atom": 67, "band_gap_eV": 2.07, "gap_is_direct": true, "least_direct_gap_eV": 2.07, "density_g_per_cm3": 4.31, "volume_Å3_per_atom": 17.44, "magnetic_order": "ferromagnetic", "kind_of_order_is_decided_in_this_method": false, "net_moment_μB_per_formula_unit": 4.0, "band_gap_with_spin_orbit_eV": 1.72, "dimensions_of_bonding": 3, "is_polar": false, "nearest_neighbours_Å": {"Na–F": 2.3, "Np–F": 2.31, "K–F": 2.63}, "neighbours": {"K": "8 F at 2.63 to 3.22 Å [1 more F at 3.65 Å]", "Na": "6 F (2 at 2.30, 2 at 2.31 and 2 at 2.33 Å) [NaF₆ octahedron]", "Np": "6 F at 2.31 Å [NpF₆ octahedron, angles 85 to 95°]", "F1": "1 Np at 2.31 Å, 1 Na at 2.33 Å and 3 K (1 at 2.67, 1 at 2.83 and 1 at 3.22 Å)", "F2": "1 Np at 2.31 Å, 1 Na at 2.31 Å and 3 K (1 at 2.63, 1 at 2.98 and 1 at 3.06 Å)", "F3": "1 Na at 2.30 Å, 1 Np at 2.31 Å and 2 K at 2.63 and 2.68 Å"}, "shortest_distances_of_other_pairs_Å": {"K–Np": 3.6, "K–Na": 3.65}, "lowest_mixture_of_other_formulas": [{"formula": "KNpF4", "space_group": "P4/mmm", "share_of_atoms": 0.6, "formation_energy_eV_per_atom": -3.801, "structure_is_from": "Alexandria"}, {"formula": "KF", "space_group": "Fm-3m", "share_of_atoms": 0.2, "formation_energy_eV_per_atom": -2.939, "structure_is_from": "the Materials Project"}, {"formula": "NaF", "space_group": "Fm-3m", "share_of_atoms": 0.2, "formation_energy_eV_per_atom": -2.962, "structure_is_from": "the Materials Project"}], "energy_above_that_mixture_meV_per_atom": 67}, "notes_on_the_results": {"notes": ["The lowest orders that were compared lie within 1 meV per magnetic atom of each other, so in this method the crystal would order only below about 10 K, if at all, unless other pairs of spins couple more strongly.", "Through its 6 F, Na shares corners with 6 Np. Through its 6 F, Np shares corners with 6 Na. That count leaves out K.", "The magnetic order is undecided, since the lowest states are too close to rank with confidence.", "The gap depends on the order: in r²SCAN+U and on the same k-points, another state, with opposed spins and no net moment, has a gap that is 0.08 eV wider.", "Occupations of the f shells' natural orbitals, out of 1 for each spin, with U = 1 eV on Np: Np, majority 1.00 × 4, 0.04 × 2, 0.01 and minority 0.04 × 2, 0.03, 0.02, 0.01 × 2, 0.00. These 5f orbitals are found without spin–orbit coupling, which would mix them, so the real states are combinations of them.", "The electrons with a U may settle in several states, and this is the lowest that a search found in this cell.", "The band gap is direct, at Γ. Both edges of the gap belong to the majority spin. The valence bands are as high at the zone-boundary point k = (0.5, 0, 0), to within 0.01 eV. Here k is in the reciprocal axes of the conventional cell."]}, "run_times": {"relaxation_and_ground_state": ["The learned potential PET-OMat, first guess at the structure, which DFT may not use (20 atoms): 9 s on 4 vCPUs (Intel Xeon).", "r²SCAN+U single point, 9 runs (20 atoms, spin-polarised): from 28 s (18 k-points, light settings) to 6.8 min (36 k-points) on 4 vCPUs (Intel Xeon), summing to 15 min.", "r²SCAN+U single point, 9 runs (spin-polarised): from 23 s (20 atoms, 36 k-points, light settings) to 2.5 min (20 atoms, 120 k-points) on 16 vCPUs (Intel Xeon), summing to 10 min.", "r²SCAN+U search for the lowest filling of the orbitals, 2 runs (20 atoms, 8 k-points, spin-polarised, light settings): 40 s to 8.1 min each on 4 vCPUs (Intel Xeon).", "r²SCAN+U relaxation (20 atoms, 36 k-points, spin-polarised, 8 steps): 3.0 min on 16 vCPUs (Intel Xeon).", "r²SCAN+U single point with band energies, 3 runs (20 atoms, spin-polarised): from 33 s (24 k-points, bands at 14 k-points) to 1.9 min (120 k-points, bands at 85 k-points) on 16 vCPUs (Intel Xeon), summing to 3.4 min.", "r²SCAN+U+SOC single point with band energies, 2 runs (20 atoms, 24 k-points): 4.9 min (bands at 14 k-points) and 12 min (with a search for the band edges over many further k-points) on 16 vCPUs (Intel Xeon).", "Together these used 11 vCPU-hours."]}}